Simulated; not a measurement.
{"formula": "Li4InAsO6", "space_group": "C2", "property": "point defect", "of": {"defect": "In vacancy"}, "method": {"name": "HSE06 supercell at one k-point, with the atoms held where r²SCAN left them after a search in PBEsol, and corrected for its size", "program": "VASP 6.6.1, with our DFT code for the band gap and the permittivities, and pydefect 0.10.1 for the correction", "known_error": "This sort of defect wasn't checked systematically, but donors' levels deeper than 0.1 eV were 0.3 eV from measured ones on average, and anion vacancies' 0.5 eV; it binds localised holes less deeply than our study in r²SCAN, by up to 2 eV in the widest gaps."}, "notes": ["Charges from +3 to −3 were calculated, in a supercell of 96 atoms whose images lie 10.2 Å apart. There, at one mean-value k-point, away from Γ, VASP relaxed 55 defect structures with PBEsol, and then, with r²SCAN, the best at each charge that the defect held. A relaxation stops, often at its first step in the second functional, once it is predicted to gain under 4 meV more in the first or 8 meV in the second, and that gain is counted. One that runs out of steps may have up to 50 meV left. The size correction (after Kumagai and Oba) uses a static permittivity of 12.1 to 18.3 by axis.", "VASP then ran HSE06 on six of the defect's structures and on the perfect cell, with the atoms held. Those are the states that were stable in r²SCAN or might become so, and the hybrid hasn't tested any other charge. The valence-band top is the perfect cell's highest level, moved by r²SCAN's step from its k-point to the true top, and the gap of 4.9 eV is HSE06's by our DFT code.", "At a charge of −1 or above, the vacancy's holes can bond the anions around it in many ways. So further starting structures brought those anions together, or moved one towards the empty site. The most promising new structures, if any, were also relaxed in r²SCAN, and count where it finds them clearly lower. A still lower one isn't ruled out.", "Only the nearest neighbours are listed, so longer bonds may be left out.", "The remaining notes are on the crystal's structure and ground state.", "The gap in r²SCAN is typically 20 to 30% too narrow, by our tests."], "caution": "Some of these results are doubtful; see the notes after them.", "values": {"host_band_gap_eV": 4.89, "stable_charges": [2, 1, 0, -3], "further_charges_may_be_stable": true, "transition_levels": [{"charges": "+2/+1", "above_valence_band_eV": 1.2, "below_conduction_band_eV": 3.69}, {"charges": "+1/0", "above_valence_band_eV": 1.46, "below_conduction_band_eV": 3.44}, {"charges": "0/-3", "above_valence_band_eV": 1.81, "below_conduction_band_eV": 3.08}]}, "structure": {"cell": {"a": 5.172, "b": 9.079, "c": 5.083, "beta": 109.05}, "sites": [["Li", "2a", 0, 0, 0], ["Li", "2a", 0, 0.2927, 0], ["Li", "2a", 0, 0.6666, 0], ["Li", "2b", 0, 0.819, 0.5], ["In", "2b", 0, 0.4836, 0.5], ["As", "2b", 0, 0.152, 0.5], ["O", "4c", 0.218, 0.0094, 0.729], ["O", "4c", 0.2222, 0.1524, 0.2791], ["O", "4c", 0.2166, 0.2977, 0.7289]], "relaxed_in": "r²SCAN", "starting_structure": "a calculated one from the Open Quantum Materials Database"}, "ground_state": {"method": "r²SCAN", "program": "our DFT code", "energy_above_hull_meV_per_atom": 89, "magnetic_order": "none"}, "notes_on_the_results": {"notes": ["As the Fermi level rises through the gap, the defect's charge goes from +2 to +1, then 0, then −3. (+2/+1) lies 1.20 eV above the valence-band top and 3.69 eV below the conduction-band bottom. (+1/0) lies 1.46 eV above the valence-band top and 3.44 eV below the conduction-band bottom. (0/−3) lies 1.81 eV above the valence-band top and 3.08 eV below the conduction-band bottom. It takes more than one electron at once (negative U), and there the charge −1 lies 0.31 eV higher and −2 lies 0.01 eV higher.", "Counting from the valence-band top, the study from r²SCAN's energies, in the same gap, has (+2/+1) at 1.14 eV; (+1/−2) unsettled at 1.41 eV; (−2/−3) at 2.52 eV. That study's energy at a charge of −2 isn't plain r²SCAN's, whose self-interaction tends to spread a carrier. The trapped hole's energy is taken from its orbital, as calculated in the same structure without that carrier.", "At a charge of −3, its 6 nearest O (at first 2.15 Å away) move about 0.05 Å outwards. At a charge of 0, with one unpaired electron and 95% of the atoms' spin on two O, one O atom nearby moves 1.6 Å, and then has 1 O at 1.33 Å. At a charge of +1, one O atom nearby moves 1.9 Å, into the empty site, and then has 2 O at 1.45 to 1.52 Å. At a charge of +2, with one unpaired electron and 96% of the atoms' spin on three O, one O atom nearby moves 1.9 Å, into the empty site, and then has 2 O at 1.36 Å.", "At a charge of +1, HSE06 leaves a force of 1.3 eV/Å, net of any in the perfect cell, on an atom, so that state might gain up to some tenths of an eV by relaxing. With self-interaction taken out, the study in r²SCAN traps a hole 2.52 eV from the valence-band top, at a charge of −2. Methods can differ by half an eV or more on such a carrier, even on one structure.", "The study in r²SCAN has these doubts, which the hybrid hasn't tested. With the Fermi level at the conduction-band bottom, Li on In's site and a distant vacancy of Li together cost 1.3 eV less, so there this vacancy may turn into such a pair.", "HSE06 often makes so wide a gap too narrow, by a few tenths of an eV or, in the widest, by over 2 eV, so levels may lie further from one edge or both than is given, and one just inside the true gap may be missed."]}, "run_times": {"this_property": ["Our DFT code, r²SCAN single point (12 atoms, 100 k-points): 17 s on 4 vCPUs (Intel Xeon).", "Our DFT code, HSE06 single point with band energies (12 atoms, 48 k-points, bands at 1 k-point): 2.2 min on 16 vCPUs (Intel Xeon).", "Our DFT code, r²SCAN single point with band energies (12 atoms, 192 k-points, bands at 4 k-points): 28 s on 4 vCPUs (Intel Xeon).", "Our DFT code, r²SCAN DFPT Γ-point phonons, permittivity and Born charges with their ground state (12 atoms, 100 k-points, further k-points of its own for the field's response): 37 s on 16 vCPUs (Intel Xeon).", "pydefect, finite-size charge corrections, 70 runs: 1 to 4 s each on 4 vCPUs, summing to 2.5 min.", "Its runs, timed or not, include those on the perfect crystal, and the semilocal search for the defect's structures."]}}